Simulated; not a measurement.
{"material": "Ca(111) on Ta₂C(01−11) (anti-CdI₂ structure)", "family": "metal films on conducting carbides and nitrides", "design": {"metal": "Ca(111)", "substrate": "Ta2C(01-11)"}, "interface": "Ca(111) on Ta₂C(01−11) (anti-CdI₂ structure)", "metal_structure": "fcc", "model": "A clean film on a clean face, at 0 K. It is strained to a common cell with at least six of its atoms to a layer, and never to a smaller one or a multiple of that, even where the two lattices match, so it usually meets the face at many different sites. The work of adhesion is the work to part them, or twice the metal's surface energy if that is less. The contact angle follows from it by the Young–Dupré equation.", "method": "r²SCAN+rVV10 with PAW at 450 eV, in the DFT code. The learned potential PET-MAD searched for the face's reconstruction and the film's placing, and DFT relaxed the lowest that it found, with the ceramic's lower half held and the film's outer layers rigid. There is no dipole correction. Each material's crystal and surface energy, and an insulator's band edges, were calculated once beforehand, and aren't among this design's timed runs.", "check_against_measurements": {"summary": "The work of adhesion was compared with published wetting, mostly read at second hand (Samsonov 1980, Xiao 1996, Nicholas 1998, Frage 2002, and others). Nearly all is of liquid drops, whose works were divided by 0.78, the median ratio of the liquids' measured tensions to the calculated surface energies. Only six pairs on these crystals were scored, too few for a verdict. Changes between Ag, Cu, Co and Ni on TiN were 0.89 J/m² off, against 1.68 for predicting none. The one change of substrate was 2.7 J/m² off, against a single doubtful angle for Co on ZrN, so the least change is supported only for a change of metal. On TiN and TiC, Ag, Cu, Co and Sn came out 0.5 to 1.2 J/m² too high. Pairs that reacted in the laboratory or were disputed were left out, though some are allowed here, such as Co on TiC. The angle was not scored, and the height is unchecked. Those six are all on the rock salt structure. Two that were found later, Cu on Mo₂C and Ag on Ti₂SnC, were missed by 0.1 and 0.2 J/m². The second was calculated to wet fully, so its value is just twice silver's surface energy. The other structures are unchecked, as are films of Sb, Bi and compounds.", "properties": {"work of adhesion": {"bar": "missed, with an error in a change of 1.30 J/m² where at most 0.45 was allowed, on 4 independent changes where 8 were needed", "least_change_taken_as_resolved": "1.5 J/m²"}}}, "work_of_adhesion_J_per_m2": 1.12, "work_to_part_J_per_m2": 1.94, "work_to_part_before_sides_relax_J_per_m2": 2.05, "work_to_part_by_PET_MAD_J_per_m2": 1.81, "given_back_as_sides_relax_J_per_m2": {"film": 0.07, "ceramic": 0.04}, "contact_angle_degrees": 0, "metal_surface_energy_J_per_m2": 0.56, "ceramic_surface_energy_mean_of_both_faces_J_per_m2": 3.0, "first_layer_above_highest_ceramic_atom_angstrom": 2.59, "first_layer_to_nearest_ceramic_atom": {"Ca–Ta": {"least_angstrom": 2.92, "mean_angstrom": 3.08, "film_atoms": 9, "film_atoms_near_the_least": 9, "near_means_within_angstrom": 0.35}, "Ca–C": {"least_angstrom": 2.66, "mean_angstrom": 3.13, "film_atoms": 9, "film_atoms_near_the_least": 5, "near_means_within_angstrom": 0.35}}, "in_the_top_angstrom_of_a_cell_of_the_bare_face": "1 C and 2 Ta", "area_angstrom2": 122.0, "film_principal_strains": [0.0655, -0.0455], "angle_as_laid_between_film_shortest_in_plane_bond_and_face_shortest_repeat_degrees": 27.3, "k_mesh": [3, 3, 1], "crystals": ["Ta₂C is indexed in P-3m1, with a = 3.103 Å, c = 4.933 Å, as DFT relaxed it. It started from the Crystallography Open Database's entry 8101059, which PET-MAD relaxed first."], "structure_relaxed_by_PET_MAD": {"cell_angstrom": [[0.0, 11.234, 0.0], [-10.86, 5.617, 0.0], [0.0, 0.0, 30.609]], "elements": ["Ta", "Ta", "Ta", "Ta", "Ta", "Ta", "Ta", "C", "C", "C", "C", "C", "C", "C", "Ta", "Ta", "Ta", "Ta", "Ta", "Ta", "Ta", "Ta", "Ta", "Ta", "Ta", "Ta", "Ta", "Ta", "C", "C", "C", "C", "C", "C", "C", "Ta", "Ta", "Ta", "Ta", "Ta", "Ta", "Ta", "Ta", "Ta", "Ta", "Ta", "Ta", "Ta", "Ta", "C", "C", "C", "C", "C", "C", "C", "Ta", "Ta", "Ta", "Ta", "Ta", "Ta", "Ta", "Ta", "Ta", "Ta", "Ta", "Ta", "Ta", "Ta", "C", "C", "C", "C", "C", "C", "C", "Ta", "Ta", "Ta", "Ta", "Ta", "Ta", "Ta", "Ca", "Ca", "Ca", "Ca", "Ca", "Ca", "Ca", "Ca", "Ca", "Ca", "Ca", "Ca", "Ca", "Ca", "Ca", "Ca", "Ca", "Ca", "Ca", "Ca", "Ca", "Ca", "Ca", "Ca", "Ca", "Ca", "Ca", "Ca", "Ca", "Ca", "Ca", "Ca", "Ca", "Ca", "Ca", "Ca"], "positions_angstrom": [[-6.205, 6.671, 5.564], [-7.757, 12.288, 5.564], [-3.102, 6.671, 5.564], [-4.654, 12.288, 5.564], [-9.308, 6.671, 5.564], [-10.86, 12.288, 5.564], [-1.551, 1.054, 5.564], [-7.757, 8.163, 5.5], [-9.308, 13.78, 5.5], [-4.654, 8.163, 5.5], [-6.205, 13.78, 5.5], [-10.86, 8.163, 5.5], [-1.551, 8.163, 5.5], [-3.103, 2.546, 5.5], [-6.206, 9.642, 5.847], [-7.757, 4.025, 5.847], [-3.103, 9.642, 5.847], [-4.654, 4.025, 5.847], [-9.308, 9.642, 5.847], [0.0, 9.642, 5.847], [-1.551, 4.025, 5.847], [-7.757, 7.942, 7.819], [-9.309, 13.559, 7.819], [-4.654, 7.942, 7.819], [-6.206, 13.559, 7.819], [-0.0, 2.325, 7.819], [-1.552, 7.942, 7.819], [-3.103, 2.325, 7.819], [-6.206, 9.474, 7.987], [-7.757, 15.091, 7.987], [-3.103, 9.474, 7.987], [-4.654, 3.856, 7.987], [-9.308, 9.474, 7.987], [-0.0, 9.474, 7.987], [-1.551, 3.856, 7.987], [-7.757, 11.002, 8.174], [-9.308, 5.385, 8.174], [-4.654, 11.002, 8.174], [-6.206, 5.385, 8.174], [0.0, 5.385, 8.174], [-1.551, 11.002, 8.174], [-3.103, 5.385, 8.174], [-6.192, 9.215, 10.174], [-7.758, 14.868, 10.179], [-3.102, 9.228, 10.184], [-4.664, 3.627, 10.192], [-9.321, 9.215, 10.173], [0.007, 9.246, 10.193], [-1.552, 3.609, 10.183], [-7.756, 10.754, 10.334], [-9.307, 5.163, 10.407], [-4.654, 10.755, 10.397], [-6.208, 5.162, 10.405], [0.0, 5.137, 10.395], [-1.558, 10.769, 10.387], [-3.097, 5.149, 10.384], [-7.758, 6.673, 10.538], [-9.314, 12.273, 10.467], [-4.652, 6.658, 10.523], [-6.203, 12.273, 10.467], [-10.866, 6.659, 10.526], [-1.542, 6.658, 10.505], [-3.115, 12.276, 10.51], [-7.758, 10.6, 12.39], [-9.303, 5.021, 12.561], [-4.691, 10.618, 12.543], [-6.211, 5.02, 12.559], [-10.827, 10.614, 12.54], [-1.606, 10.628, 12.503], [-3.05, 5.008, 12.496], [-7.756, 6.545, 12.818], [-9.293, 12.119, 12.761], [-4.625, 6.509, 12.812], [-6.224, 12.123, 12.755], [-0.027, 0.894, 12.816], [-1.494, 6.531, 12.786], [-3.163, 12.149, 12.798], [-6.174, 7.999, 12.843], [-7.76, 13.584, 12.698], [-3.06, 7.975, 12.805], [-4.708, 13.644, 12.768], [-9.334, 8.001, 12.845], [0.052, 8.026, 12.762], [-1.592, 2.357, 12.813], [-15.214, 21.996, 15.307], [-11.247, 20.154, 15.603], [-18.607, 23.8, 15.489], [-14.594, 18.115, 15.438], [-11.156, 16.332, 15.331], [-18.564, 20.206, 15.532], [-15.097, 25.793, 15.588], [-11.796, 23.712, 15.396], [-18.623, 27.626, 15.316], [-16.412, 23.845, 18.739], [-12.865, 21.986, 18.719], [-19.975, 25.764, 18.763], [-16.4, 20.117, 18.705], [-12.74, 18.215, 18.751], [-20.019, 22.011, 18.753], [-16.461, 27.646, 18.694], [-12.801, 25.756, 18.717], [-20.106, 29.477, 18.623], [-17.871, 25.743, 21.906], [-14.251, 23.87, 21.906], [-10.631, 21.998, 21.906], [-17.871, 21.998, 21.906], [-14.251, 20.126, 21.906], [-10.631, 18.253, 21.906], [-17.871, 18.253, 21.906], [-14.251, 16.381, 21.906], [-10.631, 14.509, 21.906], [-15.458, 21.998, 25.109], [-11.838, 20.126, 25.109], [-19.078, 23.87, 25.109], [-15.458, 18.253, 25.109], [-11.838, 16.381, 25.109], [-19.078, 20.126, 25.109], [-15.458, 25.743, 25.109], [-11.838, 23.87, 25.109], [-19.078, 27.615, 25.109]]}, "structure_relaxed_by_DFT": {"cell_angstrom": [[0.0, 11.234, 0.0], [-10.86, 5.617, 0.0], [0.0, 0.0, 30.609]], "elements": ["Ta", "Ta", "Ta", "Ta", "Ta", "Ta", "Ta", "C", "C", "C", "C", "C", "C", "C", "Ta", "Ta", "Ta", "Ta", "Ta", "Ta", "Ta", "Ta", "Ta", "Ta", "Ta", "Ta", "Ta", "Ta", "C", "C", "C", "C", "C", "C", "C", "Ta", "Ta", "Ta", "Ta", "Ta", "Ta", "Ta", "Ta", "Ta", "Ta", "Ta", "Ta", "Ta", "Ta", "C", "C", "C", "C", "C", "C", "C", "Ta", "Ta", "Ta", "Ta", "Ta", "Ta", "Ta", "Ta", "Ta", "Ta", "Ta", "Ta", "Ta", "Ta", "C", "C", "C", "C", "C", "C", "C", "Ta", "Ta", "Ta", "Ta", "Ta", "Ta", "Ta", "Ca", "Ca", "Ca", "Ca", "Ca", "Ca", "Ca", "Ca", "Ca", "Ca", "Ca", "Ca", "Ca", "Ca", "Ca", "Ca", "Ca", "Ca", "Ca", "Ca", "Ca", "Ca", "Ca", "Ca", "Ca", "Ca", "Ca", "Ca", "Ca", "Ca", "Ca", "Ca", "Ca", "Ca", "Ca", "Ca"], "positions_angstrom": [[-6.205, 6.671, 5.564], [-7.757, 12.288, 5.564], [-3.102, 6.671, 5.564], [-4.654, 12.288, 5.564], [-9.308, 6.671, 5.564], [-10.86, 12.288, 5.564], [-1.551, 1.054, 5.564], [-7.757, 8.163, 5.5], [-9.308, 13.78, 5.5], [-4.654, 8.163, 5.5], [-6.205, 13.78, 5.5], [-10.86, 8.163, 5.5], [-1.551, 8.163, 5.5], [-3.103, 2.546, 5.5], [-6.206, 9.642, 5.847], [-7.757, 4.025, 5.847], [-3.103, 9.642, 5.847], [-4.654, 4.025, 5.847], [-9.308, 9.642, 5.847], [0.0, 9.642, 5.847], [-1.551, 4.025, 5.847], [-7.757, 7.942, 7.819], [-9.309, 13.559, 7.819], [-4.654, 7.942, 7.819], [-6.206, 13.559, 7.819], [-0.0, 2.325, 7.819], [-1.552, 7.942, 7.819], [-3.103, 2.325, 7.819], [-6.206, 9.474, 7.987], [-7.757, 15.091, 7.987], [-3.103, 9.474, 7.987], [-4.654, 3.856, 7.987], [-9.308, 9.474, 7.987], [0.0, 9.474, 7.987], [-1.551, 3.856, 7.987], [-7.757, 11.002, 8.174], [-9.308, 5.385, 8.174], [-4.654, 11.002, 8.174], [-6.206, 5.385, 8.174], [0.0, 5.385, 8.174], [-1.551, 11.002, 8.174], [-3.103, 5.385, 8.174], [-6.194, 9.22, 10.15], [-7.757, 14.857, 10.169], [-3.102, 9.229, 10.165], [-4.661, 3.622, 10.159], [-9.319, 9.22, 10.148], [0.006, 9.241, 10.159], [-1.552, 3.609, 10.164], [-7.757, 10.767, 10.304], [-9.307, 5.167, 10.362], [-4.654, 10.771, 10.349], [-6.206, 5.166, 10.361], [0.0, 5.153, 10.346], [-1.556, 10.777, 10.347], [-3.098, 5.158, 10.344], [-7.756, 6.692, 10.522], [-9.308, 12.298, 10.476], [-4.647, 6.681, 10.51], [-6.206, 12.298, 10.481], [-10.867, 6.682, 10.513], [-1.541, 6.684, 10.504], [-3.113, 12.302, 10.509], [-7.761, 10.577, 12.382], [-9.299, 5.016, 12.513], [-4.678, 10.616, 12.496], [-6.21, 5.014, 12.51], [-10.836, 10.614, 12.489], [-1.592, 10.619, 12.471], [-3.06, 5.0, 12.466], [-7.753, 6.531, 12.803], [-9.288, 12.089, 12.782], [-4.623, 6.488, 12.811], [-6.233, 12.089, 12.785], [-0.026, 0.872, 12.817], [-1.501, 6.513, 12.782], [-3.153, 12.131, 12.792], [-6.173, 8.006, 12.81], [-7.759, 13.604, 12.753], [-3.065, 7.989, 12.811], [-4.707, 13.644, 12.76], [-9.335, 8.004, 12.808], [0.05, 8.03, 12.751], [-1.586, 2.373, 12.823], [-15.2, 21.989, 15.285], [-11.176, 20.142, 15.577], [-18.603, 23.908, 15.43], [-14.51, 18.121, 15.387], [-11.146, 16.372, 15.298], [-18.61, 20.34, 15.556], [-15.157, 25.763, 15.558], [-11.827, 23.731, 15.36], [-18.553, 27.912, 15.263], [-16.421, 23.812, 18.662], [-12.864, 21.98, 18.658], [-19.968, 25.802, 18.694], [-16.403, 20.083, 18.646], [-12.74, 18.227, 18.687], [-20.043, 22.048, 18.69], [-16.453, 27.634, 18.645], [-12.815, 25.765, 18.642], [-20.129, 29.499, 18.576], [-17.87, 25.738, 21.83], [-14.25, 23.866, 21.83], [-10.63, 21.994, 21.83], [-17.87, 21.994, 21.83], [-14.25, 20.121, 21.83], [-10.63, 18.249, 21.83], [-17.87, 18.249, 21.83], [-14.25, 16.376, 21.83], [-10.63, 14.504, 21.83], [-15.457, 21.994, 25.033], [-11.837, 20.121, 25.033], [-19.077, 23.866, 25.033], [-15.457, 18.249, 25.033], [-11.837, 16.376, 25.033], [-19.077, 20.121, 25.033], [-15.457, 25.738, 25.033], [-11.837, 23.866, 25.033], [-19.077, 27.611, 25.033]]}, "work_of_adhesion_is_capped": "The calculated work to part is larger than the metal's own work of cohesion, so the work of adhesion is the latter. The work to part is the interface's, and a margin of under about 0.1 J/m² doesn't settle which would break first.", "run_times": ["search of a film's placings with PET-MAD (120 atoms): 59 s on 16 vCPUs (Intel Xeon).", "r²SCAN+rVV10 relaxation of a slab, 5 runs (36 to 120 atoms): 46 to 563 s each on 16 vCPUs (AMD EPYC, Intel Xeon)."]}